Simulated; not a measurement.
{"formula": "CaAlO(BO3)", "space_group": "Ccc2", "property": "point defect", "of": {"defect": "B on Al's site"}, "method": {"name": "HSE06 supercell at one k-point, with the atoms held where r²SCAN left them after a search in PBEsol, and corrected for its size", "program": "VASP 6.6.1, with our DFT code for the band gap and the permittivities, and pydefect 0.10.1 for the correction", "known_error": "This sort of defect wasn't checked systematically, but donors' levels deeper than 0.1 eV were 0.3 eV from measured ones on average, and anion vacancies' 0.5 eV; it binds localised holes less deeply than our study in r²SCAN, by up to 2 eV in the widest gaps."}, "notes": ["Charges from +2 to −2 were calculated, in a supercell of 84 atoms whose images lie 10.1 Å apart. There, at one mean-value k-point, away from Γ, VASP relaxed 15 defect structures with PBEsol, and then, with r²SCAN, the best at each charge that the defect held. A relaxation stops, often at its first step in the second functional, once it is predicted to gain under 4 meV more in the first or 8 meV in the second, and that gain is counted. One that runs out of steps may have up to 50 meV left. The size correction (after Kumagai and Oba) uses a static permittivity of 5.4 to 8.5 by axis.", "An electron that might trap itself beside it wasn't sought.", "The remaining notes are on the crystal's structure and ground state.", "The gap in r²SCAN is typically 20 to 30% too narrow, by our tests."], "caution": "Some of these results are doubtful; see the notes after them.", "structure": {"cell": {"a": 8.259, "b": 15.232, "c": 5.751}, "sites": [["Ca", "8d", 0.1426, 0.093, 0], ["Al", "8d", 0.0136, 0.294, 0.2713], ["B", "8d", 0.2368, 0.39, 0.5342], ["O", "8d", 0.0316, 0.2332, 0.018], ["O", "8d", 0.131, 0.0579, 0.5632], ["O", "8d", 0.1511, 0.3671, 0.7316], ["O", "8d", 0.1881, 0.3611, 0.3169]], "relaxed_in": "r²SCAN", "starting_structure": "a measured one from the Crystallography Open Database"}, "values": {"stable_charges": null, "transition_levels": null}, "ground_state": {"method": "r²SCAN", "program": "our DFT code", "energy_above_hull_meV_per_atom": 10, "magnetic_order": "none"}, "notes_on_the_results": {"notes": ["VASP then ran HSE06 on two of the defect's structures and on the perfect cell, with the atoms held. Those are the states that were stable in r²SCAN or might become so, and the hybrid hasn't tested any other charge. The valence-band top is the perfect cell's highest level, moved by r²SCAN's step from its k-point to the true top, and the gap of 6.6 eV is HSE06's by our DFT code.", "Its levels in HSE06 aren't settled, since the study in r²SCAN, with self-interaction taken out, traps a hole on it, and the hybrid binds it less than that study does, and by under 0.6 eV if at all, on a structure from that study.", "Counting from the valence-band top, the study from r²SCAN's energies, in the same gap, has (+1/0) at 1.40 eV. That study's energy at a charge of +1 isn't plain r²SCAN's, whose self-interaction tends to spread a carrier. The trapped hole's energy is taken from its orbital, as calculated in the same structure without that carrier.", "These further numbers aren't settled. By HSE06's own states, at +1 and 0, (+1/0) lies 0.37 eV above the valence-band top."]}, "run_times": {"this_property": ["Our DFT code, r²SCAN single point (28 atoms, 24 k-points): 9 s on 4 vCPUs (AMD EPYC).", "Our DFT code, HSE06 single point (28 atoms, 24 k-points): 47 s on 16 vCPUs (AMD EPYC).", "Our DFT code, r²SCAN single point with band energies (28 atoms, 48 k-points, bands at 4 k-points): 24 s on 4 vCPUs (AMD EPYC).", "Our DFT code, r²SCAN DFPT Γ-point phonons, permittivity and Born charges with their ground state (28 atoms, 24 k-points, further k-points of its own for the field's response): 74 s on 16 vCPUs (AMD EPYC).", "pydefect, finite-size charge corrections, 21 runs: 2 to 4 s each on 4 vCPUs (AMD EPYC), summing to 49 s.", "Its runs, timed or not, include those on the perfect crystal, and the semilocal search for the defect's structures."]}}